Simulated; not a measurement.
{"title": "HF breaking the Ge–Ge back bond of (*Ge)₃Ge(CH₃), on Ge(111), with one H on each top Ge atom", "sort": "cleavage of a back bond", "process": "chemical etching, by neutral molecules or atoms in a vacuum, with no ions, light or solvent", "equation": "(*Ge)₃Ge(CH₃) + HF(g) → (*Ge)₂GeF(CH₃) + *GeH", "notation": "A star marks an atom that is bound to the rest of the solid, a dot a dangling bond, and (g) one molecule or atom in the gas.", "surface": "Ge(111), with one H on each top Ge atom. On the reacting Ge atom, CH₃ took the place of H.", "molecules": ["HF, hydrogen fluoride"], "series": [{"series": "A molecule breaks one of a surface atom's bonds (the proton's relay: none; the surface: Ge(111), with one H on each top Ge atom; the site: 1; the bond: to *Ge (a back bond); the atom's end groups: (CH₃); the atom's bonds to the solid: 3)", "what_changes": "the etchant", "here": "HF"}, {"series": "A molecule breaks one of a surface atom's bonds (the etchant: HF; the proton's relay: none; the surface: Ge(111), with one H on each top Ge atom; the site: 1; the bond: to *Ge (a back bond); the atom's bonds to the solid: 3)", "what_changes": "the atom's end groups", "here": "(CH₃)"}, {"series": "A molecule breaks one of a surface atom's bonds (the etchant: HF; the proton's relay: none; the atom's end groups: (CH₃); the atom's bonds to the solid: 3; the kind of bond: one to the solid)", "what_changes": "the surface and its site", "here": "Ge(111), with one H on each top Ge atom; site 1; (*Ge)₃Ge(CH₃); bond to *Ge (a back bond)"}], "method": {"slab": "The slab was cut from the bulk crystal, with 3 bilayers and an H-capped back. The lowest bilayer and its H are held. For this record DFT relaxed all but the 27 held atoms of the slab's 75 (Ge₅₄CH₂₀), in a periodic cell of 12.00 by 12.00 Å at 120° (1.25 nm²) that is 25 Å high.", "dft": "Plane-wave PAW DFT, with a cutoff of 570 eV (around which the plane waves fade out), a 2×2 mesh of k-points shifted from Γ by 0.5 and 0.5 of a step, Gaussian smearing of 0.01 eV and a dipole correction. Each gas is one molecule in a box, at the same cutoff. Structures were converged on r²SCAN+rVV10's own forces, to 0.03 eV/Å unless a doubt says otherwise, by our optimiser, in which a learned potential only chooses the next point. Each energy is then a single point with a search for lower electronic states, magnetic ones included. The values in HSE06-D3(BJ), rev-vdW-DF2, RPBE and ωB97M-V are such single points on r²SCAN+rVV10's structures, and not those methods' own minima or saddles. RPBE has no dispersion term, so can put a state that dispersion binds, as it does a large adsorbed molecule, far too high.", "search": "Paths were searched with the potential PET-MAD (PET-MAD-S 1.6, learned from r²SCAN without spin), with D3(BJ) added. From 3 choices of reacting atoms it relaxed 103 poses with the bonds half made, tried to climb from 13 of them to saddles, and drove the bonds from 10 other starts, and found 12 paths, repeats included. 4 of the lowest paths were then tried in DFT. The record gives one that runs downhill from the gas if there is one, and otherwise the lowest, preferring those without side reactions. Each saddle has a negative curvature in DFT, and was followed down on both sides. A lower path, or another reaction altogether, may exist. Any barrier between the gas and the path's start wasn't searched for in DFT. Beside those counts, a second search from 28 new starts, with another learned potential, offered DFT two further paths.", "zero_point_terms": "They are harmonic, from the vibrations of 15 atoms at and around the reacting bonds, with all the others held.", "warnings": "The optimiser's points go through the program's interface for dynamics, which can warn of a trajectory's energy whenever the search jumps to an unrelated structure. A real change of electronic state at a given structure shows against its single point, and is then listed as a doubt."}, "known_errors": ["Where 17 saddles from the same search were set against experiments, mostly for small molecules on silicon and metals, r²SCAN+rVV10's energy from the gas was off by 0.38 eV on average (70% of their mean size), and too low in 16. Against seven measured activation energies of eliminations from silanes, halodisilanes and germanes in the gas, r²SCAN+rVV10 with zero-point terms was off by 0.18 eV on average (8%), and missed our mark on the changes between like reactions (0.28 eV off, or about 100% of their mean size). On those molecules ωB97M-V (7%) and CCSD(T) (5%) met our marks. The highest step of one atom's removal didn't predict the measured activation energies of eight whole etches of Si and SiO₂, and missed our mark. Three of those, all by halogens or their atoms, had a stage for which no path to a stable product was found, and the other five were off by 0.8 eV on average (about 80%).", "In a random 44 steps with a whole barrier, a harder search from another seed moved that by a mean 0.04 eV (3%), and lowered no highest saddle by over 0.05 eV, but in two it found only a barrier 0.3 or 0.5 eV (5 or 48%) higher. Of eight with a partial or stray path, it lowered one by 1.05 eV (75% of those barriers' mean). Of 11 with no barrier, it gave a saddle in one. ", "Energies are electronic ones, extrapolated to no smearing, with no zero-point, thermal or entropy terms and no spin–orbit coupling. They hold for this slab and coverage, and the slab's size wasn't varied for this case."], "reacting_bonds": {"mechanism_searched": "The reacting Ge atom gains F, and the Ge atom from which it parts gains H.", "site_and_mechanism": "directly", "bonds_to_form": ["Ge46–F76", "Ge40–H77"], "bonds_to_break": ["F76–H77", "Ge46–Ge40"]}, "outcome": "One saddle was found on the path.", "values": [{"quantity": "barrier", "definition": "The energy of the saddle less that of the path's start.", "eV": {"r²SCAN+rVV10": 2.01, "HSE06-D3(BJ)": 2.25, "rev-vdW-DF2": 1.96, "RPBE": 2.23, "ωB97M-V": 2.22}, "agreement": "The slab's 4 methods with dispersion span 0.29 eV, or 14% of r²SCAN+rVV10's value.", "zero_point_term_to_add_eV": {"r²SCAN+rVV10": -0.1}}, {"quantity": "saddle's energy from the gas", "definition": "The energy of the saddle less that of the reactants apart. It's negative where the saddle lies below the gas's level.", "eV": {"r²SCAN+rVV10": 1.84, "HSE06-D3(BJ)": 2.09, "rev-vdW-DF2": 1.81, "RPBE": 2.22, "ωB97M-V": 2.08}, "agreement": "The slab's 4 methods with dispersion agree on the sign, and span 0.28 eV, or 15% of r²SCAN+rVV10's value. RPBE, without dispersion, has the same sign as r²SCAN+rVV10.", "zero_point_term_to_add_eV": {"r²SCAN+rVV10": -0.05}}, {"quantity": "reverse barrier", "definition": "The energy of the saddle less that of the path's end.", "eV": {"r²SCAN+rVV10": 1.32, "HSE06-D3(BJ)": 1.34, "rev-vdW-DF2": 1.22, "RPBE": 1.25, "ωB97M-V": 1.52}, "agreement": "The slab's 4 methods with dispersion span 0.30 eV, or 23% of r²SCAN+rVV10's value.", "zero_point_term_to_add_eV": {"r²SCAN+rVV10": -0.06}}, {"quantity": "adsorption energy", "definition": "The energy of the path's start less that of the reactants apart. It's negative where the gas binds, before it reacts. Only places near the reacting sites were searched.", "eV": {"r²SCAN+rVV10": -0.18, "HSE06-D3(BJ)": -0.16, "rev-vdW-DF2": -0.16, "RPBE": -0.01, "ωB97M-V": -0.13}, "agreement": "The slab's 4 methods with dispersion agree on the sign, and span 0.05 eV, or 28% of r²SCAN+rVV10's value.", "zero_point_term_to_add_eV": {"r²SCAN+rVV10": 0.05}}, {"quantity": "reaction energy", "definition": "The energy of the path's end less that of the reactants apart. It's negative where the step releases energy. The product is the minimum in which this path ends, and may not be the lowest.", "eV": {"r²SCAN+rVV10": 0.51, "HSE06-D3(BJ)": 0.75, "rev-vdW-DF2": 0.59, "RPBE": 0.97, "ωB97M-V": 0.56}, "agreement": "The slab's 4 methods with dispersion agree on the sign, and span 0.24 eV, or 47% of r²SCAN+rVV10's value. RPBE, without dispersion, has the same sign as r²SCAN+rVV10.", "zero_point_term_to_add_eV": {"r²SCAN+rVV10": 0.02}}, {"quantity": "reaction energy to the lowest product found", "definition": "The same equation's energy, to the lowest product found, which was built from another form of it by exchanging the places of unlike groups on one or two atoms, and relaxed by DFT. No path to that product was calculated. This case's series take this value. Its route or site: directly. In it Ge40 is bonded to H77, Ge31, Ge50 and Ge49; Ge46 is bonded to F76, C72, Ge39 and Ge37; F76 is bonded to Ge46; H77 is bonded to Ge40.", "eV": {"r²SCAN+rVV10": 0.35, "HSE06-D3(BJ)": 0.58, "rev-vdW-DF2": 0.46, "RPBE": 0.89, "ωB97M-V": 0.4}, "agreement": "The slab's 4 methods with dispersion agree on the sign, and span 0.23 eV, or 66% of r²SCAN+rVV10's value. RPBE, without dispersion, has the same sign as r²SCAN+rVV10."}], "rate_constants": {"about": "log₁₀ of rates in s⁻¹ over one saddle at one site, by harmonic transition-state theory. Each takes its method's energies, and r²SCAN+rVV10's quantum vibrations of the atoms that the zero-point terms cover, with those under 50 cm⁻¹ raised to that. The spread is that of the methods with dispersion. It isn't the whole error, since tunnelling, other paths, anharmonic motion and the other atoms' entropy are left out. None is given where a barrier is too low for the theory, or from a molecule that the method binds by under 3kT. They haven't been checked against measurements, and aren't rates of growth or etching.", "tables": [{"of": "From the gas over the saddle. It's for a free site and an ideal gas at 1 Torr, and holds while adsorbed molecules mostly desorb again. None is given where they would mostly fill the site.", "rates": [{"celsius": 25, "log10_per_second": {"r²SCAN+rVV10": -27.2, "HSE06-D3(BJ)": -31.5, "rev-vdW-DF2": -26.7, "RPBE": -33.7, "ωB97M-V": -31.4}, "spread_in_decades": 4.8}, {"celsius": 250, "log10_per_second": {"r²SCAN+rVV10": -14.4, "HSE06-D3(BJ)": -16.8, "rev-vdW-DF2": -14.1, "RPBE": -18.1, "ωB97M-V": -16.7}, "spread_in_decades": 2.7}, {"celsius": 600, "log10_per_second": {"r²SCAN+rVV10": -7.4, "HSE06-D3(BJ)": -8.9, "rev-vdW-DF2": -7.3, "RPBE": -9.7, "ωB97M-V": -8.9}, "spread_in_decades": 1.6}]}, {"of": "From the path's start over the saddle. The molecule can desorb instead, so this doesn't rank gases by how readily they react.", "rates": [{"celsius": 25, "log10_per_second": {"r²SCAN+rVV10": -20.7, "HSE06-D3(BJ)": -24.7, "rev-vdW-DF2": -19.8, "RPBE": null, "ωB97M-V": -24.1}, "spread_in_decades": 4.9}]}, {"of": "Backwards from the path's end over the saddle.", "rates": [{"celsius": 25, "log10_per_second": {"r²SCAN+rVV10": -8.5, "HSE06-D3(BJ)": -8.9, "rev-vdW-DF2": -6.7, "RPBE": -7.3, "ωB97M-V": -11.9}, "spread_in_decades": 5.2}, {"celsius": 250, "log10_per_second": {"r²SCAN+rVV10": 0.7, "HSE06-D3(BJ)": 0.6, "rev-vdW-DF2": 1.8, "RPBE": 1.4, "ωB97M-V": -1.2}, "spread_in_decades": 3.0}, {"celsius": 600, "log10_per_second": {"r²SCAN+rVV10": 5.7, "HSE06-D3(BJ)": 5.6, "rev-vdW-DF2": 6.3, "RPBE": 6.1, "ωB97M-V": 4.6}, "spread_in_decades": 1.7}]}]}, "states": {"about": "All of these are r²SCAN+rVV10's, unless a key names another method. An atom's number is its place in the cell, and a bonded neighbour is any atom within about 1.3 times the sum of the covalent radii, which at a saddle can be a mere contact. Energies count from the surface before the step, with any arriving gas far away. An imaginary wavenumber is from DFT's curvature along a direction that the optimiser's model gave, so its size is a lower limit. Stiff vibrations are the harmonic ones above 1300 cm⁻¹, of the atoms around the reacting bonds alone. Bader's charges are left out where their basins were doubtful, and on a slab with covalent bonds between like atoms, where their signs can mislead. Löwdin's are on another scale, and are too positive by the electrons that their orbitals miss, as their mean shows. A slab's gap and edges are those of the whole thin slab at its k-points, surface states and underside included, so they aren't the material's own. Those points omit Γ, so they can overstate even the slab's gap, and serve only to compare states. Where a molecule has no bound empty level, its LUMO is a state of its box. The dipole is the whole cell's, and is positive where its positive end is on top.", "in_order": [{"state": "the surface before the step", "is": "a minimum", "lengths_Å": {"Ge46–Ge40": 2.44}, "stiff_vibrations_per_cm": [1447, 1450, 2027, 2032, 3032, 3125, 3126], "bonded_neighbours_Å": {"Ge40": "Ge31 2.44, Ge50 2.44, Ge46 2.44, Ge49 2.44", "Ge46": "C72 1.97, Ge40 2.44, Ge39 2.44, Ge37 2.44"}, "loewdin_charges_e": {"Ge40": 0.0, "Ge46": 0.3, "mean of all atoms": 0.03}, "gap_eV": {"r²SCAN+rVV10": 1.48, "HSE06-D3(BJ)": 1.82}, "band_edges_from_the_vacuum_eV": {"r²SCAN+rVV10": {"highest_filled": -4.55, "lowest_empty": -3.07}, "HSE06-D3(BJ)": {"highest_filled": -4.72, "lowest_empty": -2.9}}, "dipole_e_Å": 0.1}, {"state": "the arriving gas", "is": "a molecule of HF", "lengths_Å": {"F76–H77": 0.92}, "stiff_vibrations_per_cm": [4095], "bonded_neighbours_Å": {"F76": "H77 0.92", "H77": "F76 0.92"}, "loewdin_charges_e": {"F76": -0.46, "H77": 0.53, "mean of all atoms": 0.04}, "homo_lumo_gap_eV": {"r²SCAN+rVV10": 9.73, "HSE06-D3(BJ)": 10.74}}, {"state": "the path's start", "is": "a minimum", "energy_eV": -0.18, "lengths_Å": {"Ge46–F76": 4.31, "Ge40–H77": 3.5, "F76–H77": 0.93, "Ge46–Ge40": 2.44}, "stiff_vibrations_per_cm": [1440, 1447, 1931, 2068, 3039, 3126, 3136, 3772], "bonded_neighbours_Å": {"Ge40": "Ge46 2.44, Ge49 2.44, Ge50 2.44, Ge31 2.45", "Ge46": "C72 1.97, Ge39 2.44, Ge37 2.44, Ge40 2.44", "F76": "H77 0.93", "H77": "F76 0.93"}, "loewdin_charges_e": {"Ge40": 0.0, "Ge46": 0.3, "F76": -0.46, "H77": 0.48, "mean of all atoms": 0.03}, "gap_eV": {"r²SCAN+rVV10": 1.48, "HSE06-D3(BJ)": 1.82}, "dipole_e_Å": -0.14}, {"state": "the saddle", "is": "a saddle", "energy_eV": 1.84, "lengths_Å": {"Ge46–F76": 2.06, "Ge40–H77": 1.79, "F76–H77": 1.1, "Ge46–Ge40": 3.26}, "angles_deg": {"H77–F76–Ge46": 82, "Ge40–Ge46–F76": 61, "F76–H77–Ge40": 176, "Ge46–Ge40–H77": 39}, "imaginary_wavenumber_per_cm": 409, "stiff_vibrations_per_cm": [1416, 1440, 1444, 2032, 2037, 3047, 3135, 3163], "bonded_neighbours_Å": {"Ge40": "H77 1.79, Ge31 2.42, Ge50 2.42, Ge49 2.43", "Ge46": "C72 1.97, F76 2.06, Ge39 2.43, Ge37 2.44", "F76": "H77 1.10, Ge46 2.06", "H77": "F76 1.10, Ge40 1.79"}, "loewdin_charges_e": {"Ge40": -0.19, "Ge46": 0.62, "F76": -0.41, "H77": 0.3, "mean of all atoms": 0.03}, "gap_eV": {"r²SCAN+rVV10": 1.35, "HSE06-D3(BJ)": 1.71}, "dipole_e_Å": 0.02}, {"state": "the path's end", "is": "a minimum", "energy_eV": 0.51, "lengths_Å": {"Ge46–F76": 1.78, "Ge40–H77": 1.53, "F76–H77": 2.36, "Ge46–Ge40": 3.52}, "stiff_vibrations_per_cm": [1439, 1443, 2052, 2060, 2064, 3038, 3128, 3162], "bonded_neighbours_Å": {"Ge40": "H77 1.53, Ge31 2.39, Ge50 2.41, Ge49 2.41", "Ge46": "F76 1.78, C72 1.96, Ge39 2.47, Ge37 2.47", "F76": "Ge46 1.78", "H77": "Ge40 1.53"}, "loewdin_charges_e": {"Ge40": 0.14, "Ge46": 0.79, "F76": -0.5, "H77": -0.07, "mean of all atoms": 0.03}, "gap_eV": {"r²SCAN+rVV10": 1.54, "HSE06-D3(BJ)": 1.89}, "dipole_e_Å": 0.0}]}, "structures": {"about": "Positions in Å of the reacting groups and the atoms that hold them, with the vacuum along +z. The minima and saddles are r²SCAN+rVV10's. The slab is periodic in its plane, so two bonded atoms may be printed a cell apart.", "the path's start": "Ge31 6.00 8.08 11.63; Ge37 2.02 8.07 14.05; Ge39 4.01 4.63 14.05; Ge40 6.00 8.06 14.08; Ge46 4.00 6.92 14.89; Ge49 8.01 6.92 14.85; Ge50 6.00 10.40 14.78; C72 3.95 6.89 16.86; F76 6.58 8.57 17.93; H77 6.42 9.27 17.34", "the saddle": "Ge31 5.99 8.07 11.61; Ge37 1.95 8.11 14.10; Ge39 3.98 4.53 14.09; Ge40 5.92 8.03 14.03; Ge46 3.34 6.52 15.33; Ge49 8.00 7.00 14.76; Ge50 6.03 10.33 14.78; C72 2.50 6.07 17.05; F76 4.86 7.14 16.57; H77 5.30 7.46 15.61", "the path's end": "Ge31 6.09 8.13 11.49; Ge37 1.93 8.04 14.17; Ge39 3.93 4.56 14.17; Ge40 6.05 8.10 13.87; Ge46 3.36 6.55 15.52; Ge49 7.92 6.89 14.81; Ge50 5.93 10.32 14.81; C72 2.49 6.05 17.21; F76 4.75 7.35 16.30; H77 4.73 7.33 13.94"}, "run_times": ["relaxations with the learned potential PET-MAD and D3(BJ) (75 atoms): 41 s on 8 vCPUs (Intel Xeon).", "r²SCAN+rVV10 relaxation, with the learned potential PET-MAD choosing the steps, 7 runs (75 to 77 atoms): 66 to 880 s each on 16 vCPUs (AMD EPYC 9755, Intel Xeon).", "r²SCAN+rVV10 single point, with a search for lower electronic states, 10 runs (75 to 77 atoms): 130 to 269 s each on 16 vCPUs (AMD EPYC, AMD EPYC 9755, Intel Xeon, Intel Xeon 6975P-C).", "search for the step's paths with the learned potential PET-MAD and D3(BJ) (77 atoms): 955 s on 16 vCPUs (Intel Xeon).", "starts for a second search with the learned potential PET-MAD and D3(BJ) (77 atoms): 302 s on 8 vCPUs (AMD EPYC).", "searches for saddles and their ends with a learned potential, and not DFT (77 atoms): 7 s on one shared H100.", "single points on a second search's paths with the learned potential PET-MAD and D3(BJ) (77 atoms): 34 s on 4 vCPUs (AMD EPYC).", "r²SCAN+rVV10 relaxation of a molecule in the DFT code, with the learned potential PET-MAD choosing the steps (2 atoms): 11 s on 8 vCPUs (AMD EPYC).", "r²SCAN+rVV10 single point of a molecule in the DFT code, with a search for lower electronic states (2 atoms): 17 s on 8 vCPUs (AMD EPYC).", "r²SCAN+rVV10 search for saddles and their ends in the DFT code, with the learned potential PET-MAD choosing the steps (77 atoms): 2,275 s on 16 vCPUs (Intel Xeon).", "rev-vdW-DF2 single point, with a search for lower electronic states, 2 runs (75 to 77 atoms): 190 to 213 s each on 16 vCPUs (AMD EPYC 9755, Intel Xeon).", "RPBE single point, with a search for lower electronic states, 2 runs (75 to 77 atoms): 145 to 169 s each on 16 vCPUs (AMD EPYC 9755, Intel Xeon).", "HSE06-D3(BJ) single point, with a search for lower electronic states (77 atoms): 24 s on one H100.", "ωB97M-V single point, with a search for lower electronic states (77 atoms): 60 s on one H100.", "rev-vdW-DF2 single point of a molecule in the DFT code, with a search for lower electronic states (2 atoms): 9 s on 8 vCPUs (AMD EPYC).", "RPBE single point of a molecule in the DFT code, with a search for lower electronic states (2 atoms): 6 s on 8 vCPUs (AMD EPYC).", "HSE06-D3(BJ) single point of a molecule in the DFT code, with a search for lower electronic states (2 atoms): 12 s on 8 vCPUs (AMD EPYC).", "ωB97M-V single point of a molecule in the DFT code, with a search for lower electronic states (2 atoms): 30 s on 8 vCPUs (AMD EPYC).", "HSE06-D3(BJ) single point, with a search for lower electronic states (75 atoms): 908 s on 16 vCPUs (AMD EPYC).", "ωB97M-V single point, with a search for lower electronic states (75 atoms): 5,211 s on 16 vCPUs (Intel Xeon).", "rev-vdW-DF2 single points on 3 structures in the DFT code, with a search for lower electronic states (77 atoms): 268 s on 16 vCPUs (AMD EPYC).", "RPBE single points on 3 structures in the DFT code, with a search for lower electronic states (77 atoms): 319 s on 16 vCPUs (Intel Xeon).", "HSE06-D3(BJ) single points on 3 structures in the DFT code, with a search for lower electronic states (77 atoms): 4,324 s on 16 vCPUs (Intel Xeon).", "ωB97M-V single points on 3 structures in the DFT code, with a search for lower electronic states (77 atoms): 10,070 s on 16 vCPUs (AMD EPYC).", "r²SCAN+rVV10 force constants by finite differences in the DFT code, 4 runs (75 to 77 atoms): 1,143 to 1,924 s each on 16 vCPUs (AMD EPYC, Intel Xeon).", "r²SCAN+rVV10 force constants by finite differences in the DFT code (2 atoms): 25 s on 8 vCPUs (AMD EPYC)."]}